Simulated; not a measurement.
{"formula": "Ag2BeSiTe4", "space_group": "I-4", "property": "band gap", "method": {"name": "HSE06, without phonons or spin–orbit coupling, but for the values that name the coupling", "program": "dft", "known_error": "In our tests on 80 compounds of Cu or Ag, HSE06 missed the measured gap by 0.35 eV on average, and was usually too narrow."}, "notes": ["The change that spin–orbit coupling makes to the gap is from HSE06 made self-consistent with it.", "Coordinates of k are in the reciprocal axes of the conventional cell."], "values": {"band_gap_eV": 1.7, "gap_type": "indirect", "valence_top_at": "Γ", "conduction_bottom_at": "zone-boundary point k = (0.5, 0.5, 0)", "least_direct_gap_eV": 1.86, "least_direct_gap_at": "Γ", "band_gap_with_spin_orbit_eV": 1.5, "least_direct_gap_with_spin_orbit_eV": 1.66}, "structure": {"cell": {"a": 6.233, "c": 11.372}, "sites": [["Ag", "2a", 0, 0, 0], ["Ag", "2c", 0, 0.5, 0.25], ["Be", "2b", 0, 0, 0.5], ["Si", "2d", 0, 0.5, 0.75], ["Te", "8g", 0.2118, 0.2455, 0.6205]], "relaxed_in": "r²SCAN+rVV10", "starting_structure": "a calculated one from the Alexandria database"}, "ground_state": {"method": "r²SCAN+rVV10", "program": "dft", "energy_above_hull_meV_per_atom": 4, "band_gap_eV": 1.25, "band_gap_with_spin_orbit_eV": 1.09, "magnetic_order": "none"}, "run_times": {"this_property": ["HSE06 single point with band energies, 2 runs (8 atoms): 24 s (16 k-points, bands at 1 k-point) and 88 s (75 k-points, bands at 4 k-points) on 16 vCPUs (AMD EPYC).", "HSE06+SOC single point with band energies (8 atoms, 16 k-points, bands at 1 k-point): 64 s on 16 vCPUs (AMD EPYC).", "Together these used 47 vCPU-minutes."]}}